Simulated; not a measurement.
{"formula": "Ca4LaO(BO3)3", "space_group": "Cm", "property": "relaxed structure and ground state", "method": {"name": "optB86b-vdW", "program": "VASP 6.6.1", "in_general": "The crystal is relaxed with density functional theory in VASP, a plane-wave PAW code, using optB86b-vdW, a nonlocal van der Waals functional, with spin. DFT starts from a learned potential's guess (PET-MAD or PET-OMat) where that lies near the starting structure, and from the starting structure too where the guess goes far. A few collinear magnetic orders are tried wherever a moment survives, and the relaxation keeps the starting symmetry unless such an order lowers it. All this is at 0 K, for perfectly ordered crystals, without zero-point energy, spin–orbit coupling or a Hubbard U. VASP gives the energies, forces and stresses, and our own optimiser moves the atoms and the cell, with the stress corrected for the finite cutoff."}, "structure": {"cell": {"a": 8.134, "b": 16.058, "c": 3.619, "beta": 101.33}, "sites": [["Ca", "4b", 0, 0.1142, 0], ["Ca", "4b", 0.1286, 0.3179, 0.3365], ["La", "2a", 0.3534, 0, 0.6634], ["B", "2a", 0.7402, 0, 0.3756], ["B", "4b", 0.3137, 0.1955, 0.7586], ["O", "2a", 0.1727, 0, 0.0804], ["O", "2a", 0.5662, 0, 0.2744], ["O", "4b", 0.1594, 0.1688, 0.5587], ["O", "4b", 0.324, 0.2703, 0.9507], ["O", "4b", 0.3255, 0.4248, 0.4255], ["O", "4b", 0.457, 0.1477, 0.7612]], "relaxed_in": "optB86b-vdW", "starting_structure": "a measured one from the Crystallography Open Database", "before_relaxation": {"space_group": "Cm", "cell": {"a": 8.183, "b": 16.11, "c": 3.623, "beta": 101.36}, "sites": [["Ca", "4b", 0, 0.1138, 0], ["Ca", "4b", 0.124, 0.32, 0.3307], ["La", "2a", 0.3505, 0, 0.6651], ["B", "2a", 0.7419, 0, 0.3761], ["B", "4b", 0.3127, 0.1954, 0.7531], ["O", "2a", 0.1752, 0, 0.0811], ["O", "2a", 0.5707, 0, 0.2791], ["O", "4b", 0.1591, 0.1699, 0.5582], ["O", "4b", 0.3238, 0.2703, 0.9421], ["O", "4b", 0.3274, 0.4256, 0.4252], ["O", "4b", 0.454, 0.1478, 0.7587]]}}, "values": {"volume_Å3_per_atom": 12.88, "density_g_per_cm3": 3.52, "formation_energy_eV_per_atom": -3.156, "band_gap_eV": 4.43, "least_direct_gap_eV": 4.43, "magnetic_order": "none"}, "measured": ["Measured at an unlisted temperature: a = 8.183 Å, b = 16.110 Å, c = 3.623 Å and β = 101.36° (Zhurnal Neorganicheskoi Khimii 48, 5, 2003; COD 1510887). The relaxed volume is 1.0% smaller. In the measured cell, the relaxed fractional coordinates put every atom within 0.05 Å of its measured place."], "notes_on_the_results": {"notes": ["Relaxed Ca₄LaO(BO₃)₃: space group Cm, 18 atoms in the primitive cell, 12.88 Å³ per atom, 3.52 g/cm³", "Neighbours: Ca1 has 6 O at 2.29 to 2.41 Å [CaO₆ octahedron, angles 80 to 100°]. Ca2 has 8 O (6 at 2.33 to 2.58 and 2 at 2.96 to 2.97 Å). La has 6 O at 2.30 to 2.53 Å [LaO₆ octahedron, angles 74 to 105°; 2 more O at 3.12 Å]. B1 and B2 have 3 O at 1.38 to 1.39 Å. O1 has 2 Ca at 2.29 Å and 2 La at 2.30 and 2.32 Å. O2 has 1 B at 1.39 Å and 2 La at 2.44 and 2.53 Å. O3 and O5 have 1 B at 1.39 Å and 3 Ca at 2.33 to 2.52 Å. O4 has 1 B at 1.38 Å and 4 Ca (3 at 2.33 to 2.58 and 1 at 2.96 Å). O6 has 1 B at 1.39 Å, 2 Ca at 2.33 and 2.34 Å and 1 La at 2.52 Å. The shortest Ca–B distance is 2.75 Å, Ca–Ca 3.57 Å, La–La 3.62 Å and Ca–La 3.81 Å.", "Formation energy: −3.156 eV per atom, from fcc Ca (space group Fm-3m), double hcp La (space group P6_3/mmc), α-rhombohedral B (space group R-3m) and O₂ molecules.", "Magnetism: no moments survive from a start with parallel spins.", "Band gap (optB86b-vdW): 4.43 eV, direct, at Γ."]}, "run_times": {"this_calculation": ["VASP, optB86b-vdW single point, 2 runs (18 atoms): 70 s (20 k-points, spin-polarised, light settings) and 2.7 min (84 k-points) on 32 vCPUs (AMD EPYC).", "The learned potential PET-OMat, finite-difference Hessian to precondition DFT's relaxation (18 atoms): 13 s on 4 vCPUs (AMD EPYC).", "VASP, optB86b-vdW relaxation (18 atoms, 20 k-points, 3 steps): 2.0 min on 32 vCPUs (AMD EPYC).", "VASP, optB86b-vdW single point with band energies (18 atoms, 48 k-points, bands at 99 k-points): 4.0 min on 32 vCPUs (AMD EPYC).", "Together these used 5.2 vCPU-hours."]}}